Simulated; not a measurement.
{"property": "capture of carriers at a defect's level", "host": "monoclinic HfO₂", "formula": "HfO2", "space_group": "P2_1/c", "defect": "Ba on a site of Hf next to W on a site of Hf", "symbol": "Ba_Hf–W_Hf", "level": "(+2/+1)", "series": ["Capture at the levels of Ba_Hf–W_Hf in monoclinic HfO₂", "Capture at the (+2/+1) level of Ba_Hf in monoclinic HfO₂, alone and with a neighbouring defect", "Capture at the (+2/+1) level of W_Hf in monoclinic HfO₂, alone and with a neighbouring defect"], "method": "Every value is calculated by DFT, and not measured, in our plane-wave PAW DFT code. Each is under its method's name: the screened hybrid HSE06; DD-r²SCAN, which is r²SCAN with a share of 1/ε∞ = 0.22 of unscreened exact exchange; the middle-range hybrid HISS; or plain r²SCAN, whose gap is too narrow. The cell has 144 sites, on r²SCAN's lattice, with one mean-value k-point and smooth cutoffs centred on 510 eV (HSE06 and HISS) and 540 eV (DD-r²SCAN and r²SCAN). Each charge's start came from a search of many sites, shapes and spins in r²SCAN and HSE06, on an earlier build. HSE06 relaxed those starts. To find two states that a downhill path joins, one charge's structure is then given the other charge and relaxed. Each method relaxed both states at those spins, and followed each along the line through the minima, with closed shells kept unpolarised. Lower electronic states were searched for at both minima's structures, and not at the other points. The points take a looser SCF tolerance than the default, which moved a test's energy by under 0.2 meV. Where the carrier leaves its orbital on the defect, the difference of the two curves is extended as a straight line. Levels have Kumagai and Oba's correction (Phys. Rev. B 89, 195205), and count from that method's own band edges. The ions beyond the cell are added, as a second vibration that a point charge displaces, to the relaxation energies, Huang–Rhys factors, light, barriers and cross-sections. Cross-sections follow Alkauskas, Yan and Van de Walle (Phys. Rev. B 90, 075202), on each method's anharmonic curves. All take HSE06's electron–phonon coupling with the bands within 26 meV of the edge, uncorrected for the cell's charge, and a point charge's Sommerfeld factor at HSE06's harmonic mean mass. That analysis is by our own code. There is no spin–orbit coupling, dispersion term, vibrational entropy or narrowing of the gap by vibrations.", "lab_check": {"result": "This kind missed most of the marks that were set before it was compared with measurements. Only its levels passed. The figures are HSE06's, mostly for Si, Ge and GaN, and no gate oxide or silicon nitride was checked.", "levels": "Passed in HSE06 and DD-r²SCAN, and missed in the other two. 55 of 57 were found, and missed by 0.13 eV on average (10% of the gap), and by up to 0.67. DD-r²SCAN's missed by 0.13, HISS's by 0.18 and r²SCAN's by 0.28. Differences within a host missed by 0.14 eV, which is 90% of their mean size, though those over 0.2 eV had the right sign in 93% of pairs. The only three in oxides (Ga₂O₃ and ZnO) were all about 0.4 eV too shallow (34 to 71% of their depth). HSE06's gaps of GaN and AlN are 8% too narrow, and the other hybrids' 5 to 16% too wide. Oxides' gaps may be further off.", "relaxation_energies": "Missed. 20 were too large by 0.17 eV on average (53% of the measured mean), as an offset and not a factor, and the other hybrids' were larger still. In GaN about 0.07 eV of that comes from how the measured ones are defined. Changes within a host were good to 28%, and those over 0.1 eV had the right sign in 96% of pairs. Ten phonon energies were 37% too low, largely as they leave out the ions beyond the cell.", "light": "Missed. All 16 energies were too low, by 0.45 eV on average (17%; DD-r²SCAN's missed by 12% and HISS's by 11%) and by up to 1.3 in ZnO, though changes over 0.2 eV within a host all had the right sign. Ten widths in GaN were within 11% on average, but their order was unreliable.", "cross_sections": "Missed badly. 30 of 44 got a value. The 16 that release under three times their relaxation energy were off by a median factor of 10, and by up to 10⁵. The other 14 were off by a median factor of about 6,000, and by up to 10¹⁰ or more, nearly all too low, as were all 7 at attractive centres.", "barriers": "Missed. The cross-sections' own had a value for only 11, which missed by 0.02 eV on average, or as much as their size. Of the 16 classical barriers on the curves, 8 were under 0.1 eV, and the rest were 0.12 to 2.3 eV. So a high barrier or a small cross-section here doesn't show that the real capture is slow."}, "known_error": "A random sample, of 69 levels of 25 defects, was repeated in HSE06 in a cell about twice as large, at one k-point. In gaps over 2 eV the levels moved by 0.3% of the gap on average, the relaxation energies by 1.5% of their mean and the barriers by 5% of theirs. In narrower gaps those were 1.3%, 7% and 27%, the last mostly in a few cases. Cross-sections typically moved under twofold, but at worst by over 10⁵ (in Ge). By the later, fuller set of those repeats, about one in nine distances between the minima, and one in seven Huang–Rhys factors, moved by 10% or more. Searching 26 crossings in all coordinates changed their barriers by about 20% of their mean, and lowered 5 by over 0.1 eV. In a small cell, VASP's HSE06 repeated 172 sums of the two relaxation energies to 0.3% of their mean in the wider gaps, and to 0.5% in the narrower. In one more it ended in another electronic state, and was 55% higher. A barrier that rests on an extended curve is rough. Searching 61 defects again, with three times the random moves, found a lower state at 7 of their 183 stable charges (4%).", "definitions": "Q is the mass-weighted distance along the straight line from the higher charge's minimum (x = 0) to the lower's (x = 1). A charge's relaxation energy is its energy at the other's structure above its own minimum. Its phonon energy is from the cell's curvature along Q about that minimum, and its Huang–Rhys factor counts the phonons in its relaxation. A barrier on the curves is the least classical energy at which the two states meet, with the carrier at its band's edge. Tunnelling or a crossing off the line can make a real activation energy far lower, and a repulsive centre's field adds to it. Marcus's is (released − λ)²/4λ, for the mean relaxation energy λ, where the two are within twofold. A capture is inverted if it releases more than the final charge's relaxation energy. Light's energies are vertical ones, between the level and that band's edge. They're given where they lie in the gap and both charges keep the carrier on the defect, and don't show that it glows. A width is at half height, for a Gaussian. It takes one vibration along the line for all those in the cell, and so is narrower than they would give wherever soft and stiff ones both take part. A cross-section is for direct capture by many phonons alone, into one final structure, and is the coefficient over √(3kT/m), with the density-of-states mass. It leaves out capture through excited or hydrogen-like states, other vibrations, Auger capture and light, so a real one can be far larger. The carrier is taken to be in its band, though many oxides trap holes by themselves. A host's atom between the sites, with an empty site beside it, has sometimes just swung aside by about 1 Å, with its bonds whole. A small v is a vacancy.", "notes_with_values_in_HSE06_unless_they_name_another_method": ["In this host HSE06 traps a hole with no defect, about 0.11 eV from its band's edge. So a defect binds one only by as much as its level is deeper than that.", "Some of these results are doubtful; see the notes after them."], "band_gap_eV": {"HSE06": 5.72, "DD-r²SCAN": 6.58, "HISS": 6.58, "r²SCAN": 4.59}, "level_above_valence_band_eV": {"HSE06": 0.55, "DD-r²SCAN": 0.98, "HISS": 0.97, "r²SCAN": -0.06}, "distance_between_the_minima_u½Å": {"HSE06": 3.44, "DD-r²SCAN": 3.5, "HISS": 3.57, "r²SCAN": 2.99}, "longest_move_of_an_atom_Å": {"HSE06": 0.29, "DD-r²SCAN": 0.28, "HISS": 0.29, "r²SCAN": 0.22}, "part_of_each_relaxation_energy_from_ions_beyond_the_cell_eV": 0.28, "states": [{"charge": 2, "net_spin_μB": 2, "structure_in_HSE06": "One Ba lies 0.33 Å from a 7-fold site of Hf, with 8 O at 2.38 to 3.34 Å. One W lies on a 7-fold site of Hf, with 7 O at 1.79 to 2.23 Å. Those two atoms are 4.00 Å apart.", "relaxation_is_a_rough_one_from_an_extended_curve_in": "HSE06 and r²SCAN", "relaxation_energy_eV": {"HSE06": 1.06, "DD-r²SCAN": 1.09, "HISS": 1.26, "r²SCAN": 0.9}, "phonon_energy_meV": {"HSE06": 27, "DD-r²SCAN": 27, "HISS": 28, "r²SCAN": 20}, "Huang_Rhys_factor": {"HSE06": 32.0, "DD-r²SCAN": 33.0, "HISS": 39.0, "r²SCAN": 33.0}}, {"charge": 1, "net_spin_μB": 1, "structure_in_HSE06": "One Ba lies 0.37 Å from a 7-fold site of Hf, with 8 O at 2.39 to 3.28 Å. One W lies on a 7-fold site of Hf, with 7 O at 1.79 to 2.23 Å. Those two atoms are 3.99 Å apart. Of the host's other atoms, these have drawn together: O–Hf from 3.57 to 2.89 Å.", "relaxation_energy_eV": {"HSE06": 1.53, "DD-r²SCAN": 1.56, "HISS": 1.59, "r²SCAN": 1.09}, "phonon_energy_meV": {"HSE06": 28, "DD-r²SCAN": 28, "HISS": 29, "r²SCAN": 27}, "Huang_Rhys_factor": {"HSE06": 48.0, "DD-r²SCAN": 48.0, "HISS": 49.0, "r²SCAN": 33.0}}], "electron_capture": {"reaction": "Ba_Hf–W_Hf(+2) + e⁻ → Ba_Hf–W_Hf(+1)", "centre": "attractive", "energy_released_eV": {"HSE06": 5.17, "DD-r²SCAN": 5.6, "HISS": 5.6, "r²SCAN": 4.64}, "barrier_rests_on_an_extended_curve_in": "HSE06, DD-r²SCAN, HISS and r²SCAN", "barrier_on_the_curves_eV": {"DD-r²SCAN": "over 2.5", "r²SCAN": "over 2.5"}, "Marcus's_barrier_eV": {"HSE06": "over 2.5", "DD-r²SCAN": "over 2.5", "HISS": "over 2.5", "r²SCAN": "over 2.5"}, "emitted_light_eV": {"HSE06": 3.64, "DD-r²SCAN": 4.04, "HISS": 4.01, "r²SCAN": 3.56}, "its_width_at_0_K_eV": {"HSE06": 0.62, "DD-r²SCAN": 0.61, "HISS": 0.61, "r²SCAN": 0.52}, "doubts_on_the_cross_section": "In HSE06 the capture releases over three times its relaxation energy, where one vibration gives far too little, and other routes usually take over. An attractive centre often captures much faster through its hydrogen-like states.", "direct_multiphonon_cross_section_at_300_K_cm²": {"HSE06": "under 1e-24", "DD-r²SCAN": "under 1e-24", "HISS": "under 1e-24", "r²SCAN": "under 1e-24"}, "in_HSE06": {"coupling_eV_per_u½Å": 0.012, "coupling_taken_at": "Ba_Hf–W_Hf(+2)", "Sommerfeld_factor_at_300_K": 21.0}}, "hole_capture": {"reaction": "Ba_Hf–W_Hf(+1) + h⁺ → Ba_Hf–W_Hf(+2)", "centre": "repulsive", "energy_released_eV": {"HSE06": 0.55, "DD-r²SCAN": 0.98, "HISS": 0.97, "r²SCAN": -0.06}, "barrier_rests_on_an_extended_curve_in": "HSE06, DD-r²SCAN and r²SCAN", "barrier_on_the_curves_eV": {"HSE06": 0.08, "DD-r²SCAN": 0.01, "HISS": 0.02}, "Marcus's_barrier_eV": {"HSE06": 0.11, "DD-r²SCAN": 0.02, "HISS": 0.04, "r²SCAN": 0.28}, "absorbed_light_that_frees_the_carrier_eV": {"HSE06": 2.08, "DD-r²SCAN": 2.54, "HISS": 2.57, "r²SCAN": 1.03}, "direct_multiphonon_cross_section_at_300_K_cm²": {"HSE06": 7e-18, "DD-r²SCAN": 7.9e-17, "HISS": 5.6e-17, "r²SCAN": 2.9e-21}, "its_range_among_the_hybrids_in_decades": 1.1, "in_HSE06": {"coupling_eV_per_u½Å": 0.043, "coupling_taken_at": "Ba_Hf–W_Hf(+2)", "Sommerfeld_factor_at_300_K": 0.0014, "coefficient_at_300_K_cm³_per_s": 4.6e-11, "cross_section_cm²": {"150 K": 3.9e-19, "450 K": 2.8e-17}, "its_activation_energy_near_300_K_eV": 0.1}}, "agreement_between_methods": {"the_level_lies": {"in the gap's lower half": "HSE06, DD-r²SCAN and HISS", "outside the gap": "r²SCAN"}, "the_lower_barrier_on_the_curves_is": {"the hole's": "HSE06, DD-r²SCAN, HISS and r²SCAN"}, "the_electron's_capture_is": {"inverted": "HSE06, DD-r²SCAN, HISS and r²SCAN"}, "the_hole's_capture_is": {"not inverted": "HSE06, DD-r²SCAN, HISS and r²SCAN"}, "range_of_λ_among_the_hybrids_as_percent_of_its_mean": 10}, "atoms_in_HSE06": {"orbital_that_takes_the_carrier": "By Löwdin's projections at x = 0.5 and one k-point, which can make like atoms differ, it has 45% on O11 (mostly p) and 30% on O15 (mostly p), and 10% on the half of the atoms that is furthest from the defect.", "bonds_and_near_distances_that_change_most_Å_from_+2_to_+1": ["O11–O15 2.22 → 2.65", "Hf1–O11 2.095 → 1.972", "Hf2–O17 2.129 → 2.240", "Hf2–O11 2.076 → 2.002", "Hf1–O14 2.174 → 2.247", "Hf1–O16 2.079 → 2.152", "O15–Hf3 2.113 → 2.040"], "columns": "atom | place at x = 0, in Å from the defect's middle | move to x = 1, in Å | moments at x = 0 and 1, in μB | Bader charges likewise", "nearest_atoms": ["Ba1 | 1.34 -1.46 -0.20 | -0.02 -0.01 0.07 | 0.07 0.04 | 1.60 1.58", "W1 | -1.34 1.46 0.20 | 0.00 0.00 0.00 | 0.00 0.00 | 3.21 3.20", "O1 | 0.18 0.56 0.44 | 0.00 0.01 0.02 | 0.00 0.00 | -1.14 -1.14", "O2 | -0.27 2.87 -0.42 | 0.00 0.00 0.00 | 0.00 0.00 | -1.23 -1.23", "O3 | -1.96 0.11 -1.08 | -0.01 0.01 0.01 | 0.00 0.00 | -1.30 -1.29", "O4 | -2.83 2.43 1.09 | 0.00 0.01 0.00 | 0.00 0.00 | -1.32 -1.32", "O5 | -0.69 1.99 2.06 | 0.00 0.00 0.01 | 0.00 0.00 | -1.28 -1.29", "O6 | -2.42 2.43 -1.40 | 0.00 0.01 -0.01 | 0.00 0.00 | -1.35 -1.35", "O7 | -2.35 -0.13 1.40 | 0.00 0.00 0.00 | 0.00 0.00 | -1.37 -1.38", "O8 | 2.42 -2.90 1.36 | 0.03 -0.03 0.04 | 0.01 0.00 | -1.38 -1.38", "O9 | -0.87 -2.34 -0.69 | -0.02 0.00 0.01 | 0.42 0.41 | -1.10 -1.11", "O10 | 2.85 -2.96 -1.51 | -0.01 0.00 0.01 | 0.00 0.00 | -1.38 -1.38", "O11 | 0.81 -0.61 -2.57 | -0.07 0.03 0.18 | 0.53 0.00 | -1.02 -1.34", "O12 | 2.71 -0.10 1.51 | 0.01 0.00 0.02 | 0.01 0.00 | -1.39 -1.39", "Hf1 | -0.95 -1.74 -2.65 | 0.07 0.06 0.03 | 0.01 0.00 | 2.73 2.72", "Hf2 | 2.12 0.98 -2.85 | -0.09 -0.10 -0.01 | 0.00 0.00 | 2.77 2.76", "O13 | 4.68 -3.12 2.08 | 0.03 0.01 0.00 | 0.00 0.00 | -1.35 -1.35", "O14 | -2.65 -2.63 -1.63 | -0.01 0.01 0.00 | 0.48 0.50 | -1.07 -1.06", "O15 | 1.19 0.16 -4.62 | 0.13 0.17 -0.20 | 0.37 0.00 | -1.13 -1.36", "O16 | -2.01 -2.75 -4.13 | 0.01 0.01 0.00 | 0.00 0.00 | -1.39 -1.40", "Hf3 | 2.48 -1.29 -5.45 | -0.03 0.05 -0.01 | 0.00 0.00 | 2.79 2.77", "O17 | 3.10 2.44 -4.04 | 0.00 0.01 0.01 | 0.00 0.00 | -1.40 -1.40", "O18 | 1.68 -0.54 -7.27 | 0.05 -0.08 -0.10 | 0.02 0.00 | -1.35 -1.36"]}, "curves_in_HSE06": {"columns": "x | Q in u½Å | the cell's energy in eV above its own minimum, of Ba_Hf–W_Hf(+2) | of Ba_Hf–W_Hf(+1). Brackets mark a point that the curve leaves out, as one charge's electrons are changing their state there or before it, and a dash one that wasn't obtained.", "points": ["-1.34 | -4.60 | 2.635 | –", "-1.03 | -3.54 | 1.435 | –", "-0.71 | -2.45 | 0.631 | –", "-0.39 | -1.33 | 0.170 | (1.956)", "0.00 | 0.00 | 0.000 | 1.251", "0.25 | 0.86 | 0.061 | 0.685", "0.50 | 1.72 | 0.226 | 0.297", "0.75 | 2.58 | 0.457 | 0.073", "1.00 | 3.44 | (0.666) | 0.000", "1.35 | 4.63 | (0.851) | 0.132", "1.74 | 5.98 | – | 0.590", "2.15 | 7.40 | – | 1.390", "2.59 | 8.92 | – | 2.588"]}, "host_crystal": {"primitive_cell_Å": ["5.1136 0.0000 -0.0068", "0.0000 5.1816 0.0000", "-0.8647 0.0000 5.2237"], "supercell_matrix": [[-1, 2, -1], [1, 2, 1], [2, -1, -1]], "nearest_image_Å": 12.4, "means_over_directions_in_r²SCAN": {"optical_permittivity": 4.55, "static_permittivity": 17.6, "mean_longitudinal_optical_phonon_meV": 83}, "masses_of_one_band_and_valley_in_HSE06": {"electron": {"density_of_states": 1.6, "harmonic_mean": 1.3}, "hole": {"density_of_states": 3.1, "harmonic_mean": 2.7}}}, "notes_on_the_results": {"notes_with_values_in_HSE06_unless_they_name_another_method": ["The search for starts, in HSE06 or r²SCAN, met a state well under its own lowest Ba_Hf–W_Hf(+2), at this charge or another, in which the host had rearranged further or another defect had formed. That state wasn't taken as a start.", "The search for starts, in HSE06 or r²SCAN, met a state a little under its own lowest Ba_Hf–W_Hf(+1), at this charge or another, in which the host had rearranged further or another defect had formed. That state wasn't taken as a start.", "In the search for starts this pair at +2 lay above its separated parts at every Fermi level, so there it isn't bound, and would last only while they can't move.", "In DD-r²SCAN the carrier changes its orbital on the defect between the minima. The curves keep to one orbital, so barriers beyond that change are less sure.", "In r²SCAN the level lies outside the gap, so one of the two charges would give up its carrier to a band.", "With no defect, this host traps two holes in HSE06 as an O–O bond, and this level is little deeper than that, if at all. "]}, "run_times": ["HSE06 relaxation and search for lower electronic states in our DFT code, 3 runs (144 atoms): 33 to 42 s each on one H100.", "HSE06 in our DFT code: both charges' relaxations, the points of both curves, and the searches for lower electronic states (144 atoms): 251 s on one H100.", "HSE06 relaxation of the perfect supercell, and band edges in the primitive cell, in our DFT code (144 atoms): 19 s on one H200.", "HSE06 electron–phonon couplings with the band edges in our DFT code (144 atoms): 215 s on one H100.", "DD-r²SCAN in our DFT code: both charges' relaxations, the points of both curves, and the searches for lower electronic states (144 atoms): 368 s on one H100.", "DD-r²SCAN relaxation of the perfect supercell, and band edges in the primitive cell, in our DFT code (144 atoms): 17 s on one H200.", "HISS in our DFT code: both charges' relaxations, the points of both curves, and the searches for lower electronic states (144 atoms): 369 s on one H100.", "HISS relaxation of the perfect supercell, and band edges in the primitive cell, in our DFT code (144 atoms): 49 s on one H200.", "r²SCAN in our DFT code: both charges' relaxations, the points of both curves, and the searches for lower electronic states (144 atoms): 1,638 s on 32 vCPUs (AMD EPYC 9755).", "r²SCAN relaxation of the perfect supercell, and band edges in the primitive cell, in our DFT code (144 atoms): 20 s on 32 vCPUs (AMD EPYC)."]}